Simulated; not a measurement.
{"formula": "Mg2OsH6", "space_group": "Fm-3m", "property": "infrared spectrum", "method": {"name": "r²SCAN, from the harmonic vibrations at Γ and the Born charges", "program": "dft", "known_error": "In our tests of r²SCAN on 200 measured infrared and Raman lines of 41 crystals, half of the frequencies were within 1.6% and nine in ten within 7%, soft ones worst, but no intensity was compared with a measurement."}, "notes": ["By symmetry, the optical modes are A1g + Eg + 2T2g, seen in Raman spectra alone; 3T1u, seen in infrared spectra alone; and T1g + T2u, seen in neither.", "Only a few kinds of bond are examined in naming a mode's motion, so it may also stretch others.", "The lines are at their harmonic, transverse frequencies, and a negative one is imaginary. Stability away from Γ wasn't calculated. Intensities are areas, averaged over directions and for a mole of the formula as it's written. A relative one has the largest as 100, and is null where symmetry forbids the line. Only the main shares of the kinetic energy are given.", "The values leave out spin–orbit coupling.", "The remaining notes are on the crystal's structure and ground state.", "The gap in r²SCAN is typically 20 to 30% too narrow, by our tests.", "With spin–orbit coupling a gap in r²SCAN is usually too narrow, so it needn't be nearer the real one than the gap without."], "caution": "Some of these results are doubtful; see the notes after them.", "values": {"infrared_active_lines": 3, "strongest_line_cm-1": null, "as_calculated_for_the_unstable_structure": {"strongest_line_cm-1": 1889, "its_intensity_km_per_mol": 2846, "total_intensity_km_per_mol": 4725, "highest_polar_longitudinal_frequency_cm-1": 1927, "lines": [{"frequency_cm-1": -116, "symmetry": "T1g", "relative_intensity": null, "raman_active": false, "kinetic_energy": "H 100%", "motion": "turns OsH₆ groups"}, {"frequency_cm-1": 171, "symmetry": "T1u", "relative_intensity": 51, "raman_active": false, "kinetic_energy": "Mg 80%, Os 20%"}, {"frequency_cm-1": 217, "symmetry": "T2g", "relative_intensity": null, "raman_active": true, "kinetic_energy": "Mg 100%"}, {"frequency_cm-1": 763, "symmetry": "T2u", "relative_intensity": null, "raman_active": false, "kinetic_energy": "H 100%", "motion": "bends OsH₆ groups"}, {"frequency_cm-1": 816, "symmetry": "T2g", "relative_intensity": null, "raman_active": true, "kinetic_energy": "H 100%", "motion": "bends OsH₆ groups"}, {"frequency_cm-1": 844, "symmetry": "T1u", "relative_intensity": 15, "raman_active": false, "kinetic_energy": "H 98%", "motion": "bends OsH₆ groups"}, {"frequency_cm-1": 1889, "symmetry": "T1u", "relative_intensity": 100, "raman_active": false, "kinetic_energy": "H 99%", "motion": "stretches Os–H antisymmetrically"}, {"frequency_cm-1": 2089, "symmetry": "Eg", "relative_intensity": null, "raman_active": true, "kinetic_energy": "H 100%", "motion": "stretches Os–H antisymmetrically"}, {"frequency_cm-1": 2151, "symmetry": "A1g", "relative_intensity": null, "raman_active": true, "kinetic_energy": "H 100%", "motion": "stretches Os–H symmetrically"}]}}, "structure": {"cell": {"a": 6.644}, "sites": [["Mg", "8c", 0.25, 0.25, 0.25], ["Os", "4a", 0, 0, 0], ["H", "24e", 0.2534, 0, 0]], "relaxed_in": "r²SCAN", "starting_structure": "a calculated one from the Materials Project"}, "ground_state": {"method": "r²SCAN", "program": "dft", "energy_above_hull_meV_per_atom": 0, "magnetic_order": "none"}, "notes_on_the_results": {"notes": ["No line or strength counts as a value, since the structure is unstable.", "The Born charges, as means over directions and each element's atoms, are 2.15 for Mg, −3.65 for Os and −0.11 for H. A line's dipole needn't follow from the mean Born charges, since their principal values run from −0.72 to 0.20 for H. A flat surface's strongest phonon polariton, at which the permittivity is −1, lies at 1920 cm⁻¹.", "An imaginary frequency means that in r²SCAN the crystal would distort along that vibration. Moving the atoms along the vibration at 116i cm⁻¹ would lower the space group to I4/m, R-3 or C2/m, or further, depending on how its components are combined."]}, "run_times": {"this_property": ["r²SCAN DFPT Γ-point phonons, permittivity and Born charges with their ground state (9 atoms, 5×5×5 k-mesh, further k-points of its own for the field's response): 17 s on 4 vCPUs (AMD EPYC)."]}}